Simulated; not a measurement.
{"formula": "ScNiGe3", "space_group": "Cmmm", "property": "plasma frequency and Fermi velocity", "method": {"name": "r²SCAN", "program": "The DFT code and BoltzTraP2 26.3.1", "known_error": "In our tests on 28 metals, its plasma frequencies missed the measured ones by 13% in the median and were mostly too high, most of all in the magnets Fe and FeSn, at 1.7 and 2.6 times the measured."}, "notes": ["BoltzTraP2 interpolated the bands from 1443 irreducible k-points. The sums over the Fermi surface are at 300 K, without spin–orbit coupling. The plasma frequency is Drude's, unscreened. All electrons are taken to have one mean free path λ, which isn't calculated. Correlations that make electrons heavier are left out."], "values": {"plasma_frequency_eV": 3.99, "rms_fermi_velocity_1e5_m_per_s": 6.24, "resistivity_times_mean_free_path_1e-16_ohm_m2": 20.9, "lowest_plasma_frequency_eV": 2.42, "highest_plasma_frequency_eV": 4.66, "resistivity_times_mean_free_path_along_best_axis_1e-16_ohm_m2": 15.5, "resistivity_times_mean_free_path_along_worst_axis_1e-16_ohm_m2": 53.0}, "structure": {"cell": {"a": 3.998, "b": 21.199, "c": 3.964}, "sites": [["Sc", "4i", 0, 0.1688, 0], ["Ni", "4j", 0, 0.3879, 0.5], ["Ge", "4i", 0, 0.442, 0], ["Ge", "4j", 0, 0.0584, 0.5], ["Ge", "4j", 0, 0.2828, 0.5]], "relaxed_in": "r²SCAN", "starting_structure": "a calculated one from the Open Quantum Materials Database"}, "ground_state": {"method": "r²SCAN", "program": "dft", "energy_above_hull_meV_per_atom": 39, "magnetic_order": "none"}, "notes_on_the_results": {"notes": ["The plasma frequency is 4.66 eV along a, 4.48 along c and 2.42 along b, with a root mean square of 3.99. On their own k-mesh, these sums have 0.26 states per eV and atom at the Fermi level.", "The resistivity times λ is 15.5 × 10⁻¹⁶ Ω m² along a, 16.7 along c and 53.0 along b, with a harmonic mean of 20.9."]}, "run_times": {"this_property": ["r²SCAN single point with band energies, 7 runs (10 atoms, 256 k-points): from 7 s (bands at 96 k-points) to 34 s (bands at 1,443 k-points) on 16 vCPUs, summing to 2.0 min.", "BoltzTraP2, band interpolation and Boltzmann transport, 4 runs (10 atoms, 5 bands): from 4 s (96 irreducible k-points) to 13 s (1,443 irreducible k-points) on 4 vCPUs (AMD EPYC), summing to 27 s.", "Together these used 34 vCPU-minutes."]}}